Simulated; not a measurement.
{"formula": "Sr2Au4Zn3Si", "space_group": "P-4m2", "property": "optical response and colour of a metal", "method": {"name": "r²SCAN", "program": "dft", "known_error": "In our tests on 21 metals, its reflectance near 633 nm missed the measured one by 4 percentage points in the median, but by 19 to 28 in copper, TiN and AuAl₂, and in an earlier test by 38 in VN."}, "notes": ["The spectrum is that of independent particles, without local fields or spin–orbit coupling. The free electrons' damping isn't calculated, but taken as 0.1 eV. The transitions between bands are smeared by 0.1 eV, and their lifetimes, which would smooth peaks and dips, are left out.", "A reflectance is a flat surface's at normal incidence, and the colour is that of its mirror reflection in daylight. They and ε are means over polarisations. The film is free-standing and has that mean ε, and the sunlight is AM1.5G. The sphere is far smaller than the wavelength, and a value for a range is a mean over photon energy. The dip is the lowest clear local minimum from 390 to 750 nm, and its place is only rough.", "r²SCAN puts the filled d bands of Au too high, so any transitions from them begin too low, in a true metal by some tenths of an eV.", "The lowest plasmon is taken as the first energy at which ε₁ rises through zero with an ε₂ under 2, or under 5 if that zero is sharp. The strongest peak of energy loss can lie far higher. Over 8 eV ε₁ often grazes zero, so the plasmon can be many eV wide, and another zero could have counted. Its energy hasn't been tested against measurement."], "values": {"unscreened_plasma_energy_of_free_electrons_eV": 4.3, "least_unscreened_plasma_energy_over_polarisations_eV": 2.97, "polarisation_of_plasmon_and_onset": "across c", "lowest_plasmon_eV": 8.87, "interband_onset_eV": null, "reflectance_percent": {"450 nm": 69, "550 nm": 70, "633 nm": 67, "650 nm": 67}, "permittivity_at_633_nm": {"ε1": -12, "ε2": 22}, "dip_in_reflectance": {"wavelength_nm": 670, "reflectance_percent": 66}, "interband_ε2": {"0.5 eV": 87, "0.75 eV": 54, "1 eV": 40, "1.25 eV": 36, "1.5 eV": 32, "2 eV": 21, "3 eV": 5.7, "5 eV": 4.7}, "plasmonic_quality_−ε1/ε2_at_633_nm": 0.52, "colour_CIELAB": {"L*": 87, "a*": -2, "b*": 0, "C*": 2}, "sunlight_absorbed_by_an_opaque_piece_percent": 30, "daylight_through_a_10_nm_film_percent": 23, "width_of_hyperbolic_range_eV": 0.0, "absorption_of_a_small_sphere_in_water_um2_per_um3": {"400 to 700 nm": 19, "700 to 1350 nm": 4.0}, "mean_interband_ε2_from_800_to_2500_nm": 47}, "structure": {"cell": {"a": 4.536, "c": 10.147}, "sites": [["Sr", "2g", 0, 0.5, 0.251], ["Au", "1a", 0, 0, 0], ["Au", "1b", 0.5, 0.5, 0], ["Au", "2g", 0, 0.5, 0.6189], ["Zn", "1c", 0.5, 0.5, 0.5], ["Zn", "2g", 0, 0.5, 0.8725], ["Si", "1d", 0, 0, 0.5]], "relaxed_in": "r²SCAN", "starting_structure": "a calculated one from the Alexandria database"}, "ground_state": {"method": "r²SCAN", "program": "dft", "energy_above_hull_meV_per_atom": 27, "magnetic_order": "none"}, "notes_on_the_results": {"notes": ["The free electrons' plasma energy is 4.30 eV (4.8 across c and 3.0 along c). The plasmon is given for light polarised across c, where the crystal conducts best. That polarisation's ε₁ first rises through zero at 4.89 eV, but with an ε₂ of 4.0 that is too damped to count as a plasmon. With such a loss a zero counts only if its width is under a fifth of its energy, and this one's width is more than that energy. The lowest zero that is sharp, or has little loss, is the plasmon at 8.87 eV. By axis, the lowest plasmons are: none under 8 eV (a zero at 4.89 eV is too damped) across c and 3.97 eV (a zero at 0.31 eV is too damped) along c.", "Up to 8 eV, the mean ε₂ of the transitions between bands has a local peak of 5.0 at 5.5 eV. For light polarised across c, the ε₂ of the transitions between bands is already over 1 at 0.3 eV, the lowest energy that is looked at, so no onset is given. A clear window, in which it stays under 1 just above the plasmon, is looked for only where the plasmon lies under 5 eV.", "At 633 nm, depending on the polarisation, it reflects 66% across c and 69% along c, a contrast of 3 points.", "Between 0.5 and 5 eV, a small sphere of it in water absorbs with its most prominent peak at 3.85 eV, where its cross-section for each volume is 122 μm² per μm³ and ε is −3.2 + 2.8i for the polarisation that absorbs most. The sphere's plasmon needs ε₁ near −3.5 and a small ε₂.", "From 3.97 eV to 4.89 eV, ε₁ is negative for one polarisation and positive for another, and that is the widest of several such stretches. But to count as hyperbolic it has to be larger in size than ε₂ in both, and no such range is 0.05 eV wide. Within that stretch it comes nearest at 4.13 eV, where ε is −1.0 + 2.8i across c and 1.1 + 3.1i along c."]}, "run_times": {"this_property": ["r²SCAN single point with independent-particle optics (10 atoms, 294 k-points, 147-point k-mesh for the optics, 141 bands, k·p interpolation between the k-points): 96 s on 4 vCPUs (AMD EPYC)."]}}